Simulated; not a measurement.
{"formula": "LiScF4", "space_group": "I4_1/a", "property": "dielectric response", "method": {"name": "r²SCAN perturbation theory, at 0 K", "program": "dft", "known_error": "In our tests against measurements, in r²SCAN, electronic permittivities under 5, in transition metals' compounds, were typically 10% off (4 crystals), and static ones under 20 were 4% off (85, mostly measured at room temperature)."}, "notes": ["The indices and the reflectance, at normal incidence, hold well below the gap and above the vibrations, and the polarisability is by Clausius and Mossotti's relation. A single permittivity is a mean over directions, and the single index and the reflectance follow from the mean electronic permittivity. The principal indices are listed lowest first, and the birefringence is their spread.", "Tensors have x along a and y in the plane of a and b, and a Born tensor is that of the atom at its site's listed position, with a row for each direction of the field.", "The listed frequencies are harmonic, at Γ and transverse, with each degenerate set given once. Stability away from Γ wasn't calculated.", "The remaining notes are on the crystal's structure and ground state.", "The measured crystal that matches it was made under high pressure, and may be only metastable at normal pressure.", "The gap of a halide in r²SCAN is typically 25 to 35% too narrow, by our tests."], "values": {"static_permittivity": 9.87, "electronic_permittivity": 2.44, "ionic_permittivity": 7.43, "refractive_index": 1.56, "principal_refractive_indices": [1.551, 1.551, 1.581], "birefringence": 0.03, "reflectance_below_the_gap": 0.048, "electronic_polarisability_Å3_per_formula_unit": 4.8, "static_permittivity_tensor": [[9.47, 0, 0], [0, 9.47, 0], [0, 0, 10.7]], "electronic_permittivity_tensor": [[2.4, 0, 0], [0, 2.4, 0], [0, 0, 2.5]], "born_charges_e": [{"site": "Li", "mean": 1.11, "tensor": [[1.18, 0.02, 0], [-0.02, 1.18, 0], [0, 0, 0.97]]}, {"site": "Sc", "mean": 3.58, "tensor": [[3.45, -0.03, 0], [0.03, 3.45, 0], [0, 0, 3.85]]}, {"site": "F", "mean": -1.17, "tensor": [[-1.3, -0.16, -0.43], [-0.16, -1.01, 0.12], [-0.38, 0.07, -1.21]]}], "infrared_active_frequencies_cm-1": [157, 194, 265, 298, 365, 385, 399, 487], "permittivity_that_each_adds": [2.36, 0.51, 1.61, 0.67, 0.6, 1.18, 0.0, 0.5], "other_optical_frequencies_cm-1": [157, 188, 196, 225, 249, 256, 295, 335, 350, 388, 420, 438, 478, 482, 485, 528], "highest_polar_longitudinal_frequency_cm-1": 649}, "structure": {"origin_choice": 2, "cell": {"a": 4.971, "c": 10.05}, "sites": [["Li", "4a", 0, 0.25, 0.125], ["Sc", "4b", 0, 0.25, 0.625], ["F", "16f", 0.1761, 0.0379, 0.7949]], "relaxed_in": "r²SCAN", "starting_structure": "a measured one from the Crystallography Open Database"}, "ground_state": {"method": "r²SCAN", "program": "dft", "energy_above_hull_meV_per_atom": 0, "magnetic_order": "none"}, "notes_on_the_results": {"notes": ["Of the 7.43 that the ions add to the mean permittivity, 2.36 comes from the vibration at 157 cm⁻¹ (kinetic energy 87% F), 1.61 from that at 265 cm⁻¹ (64% Sc and 32% F) and 1.18 from that at 385 cm⁻¹ (55% F and 45% Sc). The polar vibrations' mean frequency, weighted by what each adds and taken over inverse squares, is 219 cm⁻¹.", "The lowest optical vibration's kinetic energy is 87% F, and the highest one's 52% Li and 48% F.", "The structure's symmetry forbids piezoelectricity."]}, "run_times": {"this_property": ["r²SCAN DFPT Γ-point phonons, permittivity and Born charges with their ground state (12 atoms, 75 k-points, further k-points of its own for the field's response): 16 s on 16 vCPUs (AMD EPYC)."]}}